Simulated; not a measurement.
{"formula": "C12H14CdN4O7S", "space_group": "Cc", "property": "band gap", "method": {"name": "HSE06, without phonons or spin–orbit coupling, but for the values that name the coupling", "program": "dft", "known_error": "In our tests on 150 semiconductors to which it gave 1 to 4 eV, HSE06 missed the measured gap by 0.3 eV on average, and was up to about 1 eV too narrow in ionic ones."}, "notes": ["Coordinates of k are in the reciprocal axes of the conventional cell."], "structure": {"cell": {"a": 7.39, "b": 30.304, "c": 8.011, "beta": 115.97}, "sites": [["Cd", "4a", -0.0008, 0.1749, -0.0029], ["C", "4a", 0.0266, 0.4708, 0.1742], ["C", "4a", 0.0735, 0.3603, 0.4559], ["C", "4a", 0.1215, 0.2878, 0.5457], ["C", "4a", 0.1504, 0.4421, 0.7609], ["C", "4a", 0.2185, 0.4833, 0.2001], ["C", "4a", 0.2454, 0.1015, 0.8798], ["C", "4a", 0.2802, 0.4732, 0.7445], ["C", "4a", 0.3158, 0.0798, 0.2422], ["C", "4a", 0.3806, 0.1409, 0.9452], ["C", "4a", 0.3958, 0.0019, 0.1883], ["C", "4a", 0.43, 0.2134, 0.0368], ["C", "4a", 0.4567, 0.0457, 0.2313], ["O", "4a", 0.0335, 0.134, 0.3614], ["O", "4a", 0.1419, 0.3365, 0.9086], ["O", "4a", 0.1732, 0.1926, 0.3107], ["O", "4a", 0.2082, 0.1783, 0.5886], ["O", "4a", 0.2664, 0.3786, 0.1531], ["O", "4a", 0.308, 0.3074, 0.1814], ["O", "4a", 0.4893, 0.2491, 0.4936], ["N", "4a", 0.1372, 0.1675, 0.4234], ["N", "4a", 0.1913, 0.3248, 0.5047], ["N", "4a", 0.2371, 0.3418, 0.0773], ["N", "4a", 0.3118, 0.1779, 0.9871], ["H", "4a", 0.1038, 0.2698, 0.0663], ["H", "4a", 0.133, 0.3902, 0.4239], ["H", "4a", 0.131, 0.1071, 0.7375], ["H", "4a", 0.2003, 0.4084, 0.7995], ["H", "4a", 0.2185, 0.2591, 0.5863], ["H", "4a", 0.2444, 0.0076, 0.6645], ["H", "4a", 0.2401, 0.0689, 0.3252], ["H", "4a", 0.3171, 0.459, 0.1842], ["H", "4a", 0.3324, 0.0722, 0.8821], ["H", "4a", 0.3737, 0.2434, 0.0712], ["H", "4a", 0.394, 0.1107, 0.2996], ["H", "4a", 0.3766, 0.2292, 0.4244], ["H", "4a", 0.43, 0.4633, 0.7665], ["H", "4a", 0.4798, 0.0632, 0.64], ["S", "4a", 0.1064, 0.0903, 0.0135]], "relaxed_in": "r²SCAN+rVV10", "starting_structure": "a measured one from the Crystallography Open Database"}, "values": {"band_gap_eV": 3.52, "gap_type": "direct", "valence_top_at": "zone-boundary point k = (0, 1, 0)", "conduction_bottom_at": "zone-boundary point k = (0, 1, 0)", "least_direct_gap_eV": 3.52, "band_gap_with_spin_orbit_eV": 3.52}, "ground_state": {"method": "r²SCAN+rVV10", "program": "dft", "energy_above_hull_meV_per_atom": 421, "band_gap_eV": 2.69, "magnetic_order": "none"}, "notes_on_the_results": {"notes": ["Spin–orbit coupling doesn't change the gap in r²SCAN on this structure, and so is taken not to change HSE06's."]}, "run_times": {"this_property": ["HSE06 single point with band energies (78 atoms, 12 k-points, bands at 4 k-points): 44 s on 32 vCPUs (AMD EPYC).", "r²SCAN single point, 2 runs (78 atoms): 16 s (12 k-points) and 34 s (60 k-points) on 16 vCPUs (AMD EPYC).", "r²SCAN single point with band energies, 2 runs (78 atoms, 12 k-points): 39 s (bands at 41 k-points) and 43 s (bands at 44 k-points) on 16 vCPUs (AMD EPYC).", "r²SCAN+SOC single point with band energies (78 atoms, 12 k-points, with a search for the band edges over many further k-points): 4.0 min on 16 vCPUs (AMD EPYC).", "Together these used 2.0 vCPU-hours.", "Of these, the runs added for a study of the band edges with spin–orbit coupling (methods run: r²SCAN, r²SCAN+SOC) used 99 vCPU-minutes.", "A calculation may also rest on runs that weren't added for it."]}}